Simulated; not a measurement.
{"formula": "Co2(TeO3)Cl2", "space_group": "P2_1/m", "property": "effective masses", "method": {"name": "r²SCAN+U+rVV10 without spin–orbit coupling or phonons, as the bare bands' conductivity masses, averaged over each edge's carriers at 300 K", "program": "The DFT code and BoltzTraP2 26.3.1"}, "notes": ["The layers lie in the ab plane.", "A carrier's mass is the harmonic mean over directions.", "The distance to the next band is the least at one k-point, among the states within 0.1 eV of the edge.", "The masses are averaged over magnetic domains.", "The moments are held in their order, which a real crystal may have lost at 300 K. Another order, even of nearly the same energy, can halve or double a heavy mass.", "Values are capped at 50 mₑ. A heavier mass is only rough, and the interpolation's noise can make it far too light.", "These masses can depend strongly on the U, and with the same U two codes differed by a quarter in one of our tests. Real carriers in such a crystal may hop as small polarons, which are left out.", "The remaining notes are on the crystal's structure and ground state.", "In our tests on oxides, the gap in r²SCAN with a U missed measured ones by 0.5 eV on average, and was about as often too wide as too narrow.", "r²SCAN+U+rVV10 can choose the wrong magnetic order, or give one to a crystal that really has none."], "caution": "Some of these results are doubtful; see the notes after them.", "structure": {"cell": {"a": 5.077, "b": 6.697, "c": 8.075, "beta": 106.44}, "sites": [["Co", "2a", 0, 0, 0], ["Co", "2e", 0.2557, 0.25, 0.7932], ["Te", "2e", 0.6023, 0.25, 0.2555], ["Cl", "2e", 0.1594, 0.25, 0.4924], ["Cl", "2e", 0.7441, 0.25, 0.7868], ["O", "2e", 0.2575, 0.25, 0.0705], ["O", "4f", 0.2442, 0.5408, 0.8409]], "relaxed_in": "r²SCAN+U+rVV10 (U = 2.3 eV on Co)", "starting_structure": "a calculated one from the Materials Project"}, "values": {"electron_mass_mₑ": 18, "electron_masses_by_direction_mₑ": {"along b": 7.7, "at 5° from [101]": 38, "at 22° from [10−1]": "over 50"}, "electron_mass_within_layers_mₑ": 14, "electron_density_of_states_mass_mₑ": 17, "effective_density_of_conduction_states_at_300_K_per_cm3": 1.7e+21, "distance_to_the_next_conduction_band_of_its_spin_eV": 0.0, "hole_mass_mₑ": 3.1, "hole_masses_by_direction_mₑ": {"at 5° from the normal to the bc plane": 2.2, "along b": 3.0, "at 5° from c": 5.5}, "hole_mass_within_layers_mₑ": 2.6, "hole_density_of_states_mass_mₑ": 4.3, "effective_density_of_valence_states_at_300_K_per_cm3": 2.2e+20, "distance_to_the_next_valence_band_of_its_spin_eV": 0.02}, "ground_state": {"method": "r²SCAN+U+rVV10", "program": "dft", "energy_above_hull_meV_per_atom": 0, "magnetic_order": "antiferromagnetic"}, "notes_on_the_results": {"notes": ["Electrons: 7.66 mₑ along b, 38.4 at 5° from [101] and 120 at 22° from [10−1], with a harmonic mean of 18.1. Within the layers the mass runs from 7.66 mₑ along b to 86 along a, with a harmonic mean of 14.1, or 13.3 with the heavier counted as 50. Their density-of-states mass, with all bands and valleys, is 16.5 mₑ. At the edge's own wavevector, the next band of its spin lies 0.03 eV higher. Among the states within 0.1 eV of the edge, that vertical distance falls to zero.", "The magnetic cell is twice as large as the crystal's primitive cell. That folds the bands, so the next band can be the same one, brought from another wavevector."], "on_the_method": {"known_error": "We have no test on magnets or on bands as narrow as its electrons' and holes', whose masses depend strongly on the functional and the U, and whose real carriers often hop as small polarons."}}, "run_times": {"this_property": ["r²SCAN+U+rVV10 single point with band energies, 8 runs (32 atoms, 72 k-points, spin-polarised): from 77 s (bands at 2 k-points) to 3.9 min (bands at 287 k-points) on 16 vCPUs (AMD EPYC), summing to 20 min.", "BoltzTraP2, band interpolation and Boltzmann transport (32 atoms, 24 bands, 571 irreducible k-points): 21 s on 4 vCPUs (AMD EPYC).", "Together these used 5.2 vCPU-hours."]}}